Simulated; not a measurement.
{"formula": "MnGeSe3", "space_group": "R-3", "property": "lattice thermal conductivity", "of": {"temperature_K": 300}, "method": {"name": "the phonons' Boltzmann equation with three-phonon, four-phonon and isotope scattering but none by electrons or spins, and wave-like tunnelling between branches, on forces from r²SCAN+rVV10", "program": "The DFT code, phono3py 4.13 and FourPhonon 1.3, with our own scripts for the force constants", "known_error": "In our test on six metals, against the lattice's part in published calculations that have the electrons' scattering, three came within 15% and three were about 2 to 4 times too high, and four carbides and nitrides that we checked for their high values were 4 to 9 times too high."}, "notes": ["The crystal is taken as perfectly ordered, and any mixing of its elements on one kind of site, as in a solid solution, would usually lower the conductivity, and greatly if their masses differ widely.", "The conductivity is a mean over directions, for the perfect lattice as it is at 0 K, whether or not that survives to this temperature.", "The force constants were fitted to the forces in 142 randomly displaced supercells, without the long-range forces of Born charges, which need a gap.", "Across weak bonds the value is the least sure: in three layered crystals, other random supercells moved it by 11 to 24%, and the ratio of the best direction to the worst by up to 37%.", "The forces are those of the ferromagnetic state that was calculated, at 0 K. Heat that the spins carry is left out, and so is their scattering of phonons. That scattering would lower the lattice's part, above all where the spins are disordered.", "The strongest bonds set the cubic forces' share, which says little of a loosely held atom.", "The carriers' medians are weighted by the heat that each mode carries, and that of the free path needn't be the product of the other two. These medians follow whichever modes still carry the heat, so more scattering can raise them.", "The carriers' speed along a direction is only its part that way, and the figures that name no direction are of the mean.", "Branches are counted from the lowest at each wavevector.", "The phonons' mesh has 1,089 wavevectors, and a listed mode's share of the heat is that of all its equivalent wavevectors together. The modes nearest Γ also stand for the longer waves that the mesh misses, so their shares, and those of the lowest frequencies, depend on the mesh.", "Tunnelling between branches is in the conductivity, and is left out of the shares of the heat and of the medians.", "The heat capacity and the diffusivity too are the vibrations' alone.", "The supercells' electrons are smeared by 0.2 eV, which weakens any anomaly that comes from the Fermi surface.", "Wavevectors q are in the reciprocal axes of the conventional cell.", "The remaining notes are on the crystal's structure and ground state.", "Without a U, r²SCAN+rVV10 can turn an insulating sulfide or selenide with moments into a metal, as r²SCAN did GaV₄S₈ in our tests, though most such metals had no gap in HSE06 either.", "r²SCAN+rVV10 can give a metal moments that are too large, or that the real one lacks, and can choose the wrong order."], "caution": "Some of these results are doubtful; see the notes after them.", "values": {"conductivity_W_per_m_K": 3.7, "conductivity_by_axis_W_per_m_K": {"a": 5.0, "b": 5.0, "c": 1.0}, "isotopically_pure_conductivity_W_per_m_K": 3.8, "conductivity_in_100_nm_grains_W_per_m_K": 2.7, "conductivity_by_axis_within_one_100_nm_grain_W_per_m_K": {"a": 3.7, "b": 3.7, "c": 0.64}, "frequency_below_which_heat_is_carried_in_100_nm_grains_cm-1": {"50%": 49, "90%": 92}, "percent_of_heat_by_the_lowest_three_branches_in_100_nm_grains": 78, "lattice_thermal_diffusivity_mm2_per_s": 2.1, "isochoric_heat_capacity_MJ_per_m3_K": 1.73, "heat_carriers": {"median_free_path_nm": 36, "median_speed_km_per_s": 2.0, "median_lifetime_ps": 15, "percent_of_heat_capacity_that_carries_half_the_heat": 1.8}, "heat_carriers_along_the_best_direction": {"median_speed_km_per_s": 1.8, "median_lifetime_ps": 15, "percent_of_heat_capacity_that_carries_half_the_heat": 1.3}, "heat_carriers_along_the_worst_direction": {"median_speed_km_per_s": 1.4, "median_lifetime_ps": 25, "percent_of_heat_capacity_that_carries_half_the_heat": 0.14}, "frequency_below_which_heat_is_carried_cm-1": {"50%": 47, "90%": 78}, "percent_of_heat_by_frequency_cm-1": {"0 to 20": 9, "20 to 40": 25, "40 to 60": 38, "60 to 80": 18, "80 to 100": 4, "100 to 120": 4, "over 120": 2}, "percent_of_heat_by_branch": {"1": 19, "2": 27, "3": 37, "4": 4, "5": 2, "6": 2, "7 to 30": 8}, "modes_that_carry_the_most_heat": [{"branch": 3, "at": "q = (1/11, 0, 0)", "equivalent_wavevectors": 6, "frequency_cm-1": 24, "speed_km_per_s": 4.2, "lifetime_ps": 31, "percent_of_heat": 2.8}, {"branch": 3, "at": "q = (0, 1/11, 1/3)", "equivalent_wavevectors": 6, "frequency_cm-1": 25, "speed_km_per_s": 3.9, "lifetime_ps": 25, "percent_of_heat": 1.8}, {"branch": 3, "at": "q = (0, 0, 1/3)", "equivalent_wavevectors": 2, "frequency_cm-1": 15, "speed_km_per_s": 2.5, "lifetime_ps": 140, "percent_of_heat": 1.8}, {"branch": 3, "at": "q = (1/11, 0, 1/3)", "equivalent_wavevectors": 6, "frequency_cm-1": 26, "speed_km_per_s": 3.9, "lifetime_ps": 25, "percent_of_heat": 1.8}, {"branch": 3, "at": "q = (2/11, −1/11, 1/3)", "equivalent_wavevectors": 6, "frequency_cm-1": 41, "speed_km_per_s": 3.9, "lifetime_ps": 27, "percent_of_heat": 1.5}, {"branch": 3, "at": "q = (1/11, 1/11, 0)", "equivalent_wavevectors": 6, "frequency_cm-1": 40, "speed_km_per_s": 4.0, "lifetime_ps": 20, "percent_of_heat": 1.2}, {"branch": 2, "at": "q = (1/11, 0, 0)", "equivalent_wavevectors": 6, "frequency_cm-1": 14, "speed_km_per_s": 2.5, "lifetime_ps": 35, "percent_of_heat": 1.1}, {"branch": 1, "at": "q = (0, 1/11, 1/3)", "equivalent_wavevectors": 6, "frequency_cm-1": 15, "speed_km_per_s": 1.9, "lifetime_ps": 58, "percent_of_heat": 1.0}], "heat_capacity_weighted_anharmonic_linewidth_percent_of_frequency": 1.8, "cubic_forces_at_classical_thermal_displacements_percent_of_harmonic": 20, "four_phonon_percent_of_heat_carrying_phonons_scattering": 7, "tunnelling_percent_of_conductivity": 4}, "structure": {"cell": {"a": 6.38, "c": 19.375}, "sites": [["Mn", "6c", 0, 0, 0.1658], ["Ge", "6c", 0, 0, 0.439], ["Se", "18f", 0.0023, 0.3638, 0.4139]], "relaxed_in": "r²SCAN+rVV10", "starting_structure": "a calculated one from the Alexandria database"}, "ground_state": {"method": "r²SCAN+rVV10", "program": "dft", "energy_above_hull_meV_per_atom": 50, "magnetic_order": "ferromagnetic"}, "notes_on_the_results": {"notes": ["Its phonons live so long that scattering by electrons, which is left out, may well dominate. So the conductivity may be several times too high, and fall too fast with temperature.", "In r²SCAN+rVV10 the crystal has no gap, or one of under 0.1 eV. Heat that electrons carry, which is most of a good metal's, is left out, and so is their scattering of phonons. In our test, InAs, InSb and black phosphorus, whose calculated gaps are under 0.1 eV, came within 13% of their measured conductivities. Cu, TiC and θ-TaN came within 15% of the lattice's part in published calculations that have that scattering, but W was 4 times as high. Al was about 2 to 3.5 times as high as published even without it. TiN, HfN, TaC and NbC, which were checked for their high values, were 4 to 9 times as high as published lattice parts.", "The conductivity would be 8% higher without four-phonon scattering, and 3% lower in the relaxation-time approximation.", "Our own correction for the longest sound waves, which phono3py's mesh samples poorly, gives 6% of the conductivity.", "The grains' walls are taken to scatter every phonon. The conductivity in grains includes 0.15 W/(m K) of tunnelling, which was calculated again with the walls' scattering added to the modes' widths. The values by axis within one grain include tunnelling.", "Tunnelling isn't calculated again for the mean values without four-phonon scattering and with one isotope of each element, but is held at 0.15 W/(m K).", "By the fitted force constants, the lowest optical mode at Γ is 74 cm⁻¹, moving the atoms mostly perpendicular to c, with 81% of its kinetic energy on Se and 15% on Ge; and the lowest mode of the waves that double the cell, at q = (0, 0, 3/2), is 21 cm⁻¹, moving the atoms mostly perpendicular to c, with 64% of its kinetic energy on Se, 20% on Ge and 16% on Mn. Under 40 cm⁻¹ the fit can be off by tens of cm⁻¹, and can hide a weak instability. A mode can be low because its atoms are heavy, so these shares needn't show which atom is held most loosely.", "A separate calculation of its harmonic spectrum, by frozen waves, found no imaginary mode at its own wavevectors.", "The remaining notes are on the crystal's structure and ground state.", "The Mn ions lie on a symmetry axis and, by a rough count from the net moment, may have their d level partly filled. Uniform strains that split it led to no clearly lower state, but no run started from a Jahn–Teller distortion that alternates from ion to ion. So r²SCAN+rVV10 could have missed a gap that needs such a distortion, or an order of the orbitals or charges."]}, "run_times": {"this_property": ["Drawing of randomly displaced supercells: 2 s on 4 vCPUs (Intel Xeon).", "r²SCAN+rVV10 single point, 146 runs (spin-polarised): from 34 s (40 atoms, 16 k-points) to 4.5 min (50 atoms, 3×3×3 k-mesh) on 16 vCPUs (Intel Xeon), summing to 4.4 h.", "phono3py and FourPhonon, phonon Boltzmann transport with three-phonon scattering and randomly sampled four-phonon processes, after a fit of force constants to given forces (10 atoms, 1,089 three-phonon q-points): 4.0 min on 16 vCPUs (AMD EPYC).", "Together these used 71 vCPU-hours."]}}